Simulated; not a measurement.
{"formula": "RbMgCrCl6", "space_group": "P312", "property": "magnetocrystalline anisotropy and orbital moments", "method": {"name": "r²SCAN with spin–orbit coupling, in the projected form, by second variation", "program": "dft", "known_error": "On insulators with first-row d³ or high-spin d⁵ ions in our tests, it missed the measured anisotropy by up to 0.35 meV per magnetic atom. On eight of those in the DFT code, second variation missed by up to 0.13 meV, which was half of that crystal's measured value, and gave the wrong sign for one with a tiny anisotropy. r²SCAN has no unique form for spins that can tilt. On 60 random magnets with small cells, in the DFT code but with older PAW data and coarser k-meshes, the spin–orbit part in its multicollinear form, which we trust less, differed from the projected form's by a median of 21%, and had the other sign for 6. In the projected form, second variation came within 10% of self-consistent runs for 56 of the 58 of those that had both."}, "notes": ["These values belong to the calculated collinear order, which may well not be the real one, and another order would have others.", "The anisotropy is for 0 K, and includes the dipolar energy. We haven't tested the orbital moments against measurements.", "The remaining notes are on the crystal's structure and ground state.", "In our tests on five chlorides and bromides, the gap in r²SCAN with a U was up to 1.5 eV too narrow.", "r²SCAN+U+rVV10 can choose the wrong magnetic order, or give one to a crystal that really has none."], "caution": "Some of these results are doubtful; see the notes after them.", "structure": {"cell": {"a": 6.274, "c": 7.293}, "sites": [["Rb", "1a", 0, 0, 0], ["Mg", "1d", "1/3", "2/3", 0.5], ["Cr", "1f", "2/3", "1/3", 0.5], ["Cl", "6l", 0.3726, 0.0152, 0.3123]], "relaxed_in": "r²SCAN+U+rVV10 (U = 1 eV on Cr)", "starting_structure": "a calculated one from the Alexandria database"}, "values": {"anisotropy_constant_MJ_per_m3": -0.0077, "anisotropy_energy_meV_per_magnetic_atom": -0.012, "easy_plane_at_right_angles_to": "c", "direction_is_clear_of_the_known_error": false, "spin_magnetisation_T": 0.14, "orbital_moments_μB": {"spins along c": {"Cr": -0.016}, "spins along [1 −1 0]": {"Cr": -0.017}}}, "ground_state": {"method": "r²SCAN+U+rVV10", "program": "dft", "energy_above_hull_meV_per_atom": 27, "magnetic_order": "ferromagnetic", "kind_of_order_is_decided_in_this_method": false}, "notes_on_the_results": {"notes": ["Spin–orbit coupling is added to the collinear state by second variation. In r²SCAN the spin moments within atomic spheres are Cr 2.70 μB. This calculation leaves out the U, so its moments and gap differ from the ground state's. Without spin–orbit coupling, and on a rough k-mesh, the gap is about 2.8 eV.", "The spins come out lying in the plane at right angles to c. Along c they cost 0.0120 meV per magnetic atom more, so K = −0.0077 MJ/m³, to within about 0.0001 from the k-points and their smearing. K is less than semilocal functionals usually miss by in an insulator, so which direction is easier isn't settled.", "In meV per magnetic atom, the energy along [1 −1 0] less that along c is made of −0.0082 from spin–orbit coupling in second variation and −0.0038 from the dipolar fields between the atoms (without a sample's shape). Half the change in each element's spin–orbit energy is Rb −0.0004, Mg +0.0000, Cr −0.0098, Cl +0.0020. That splits what two elements cause together equally between them, and would add up to the first part if second order were exact.", "Orbital moments are means over a site's atoms, projected on orthogonalised (Löwdin) atomic orbitals, in second variation, and positive where parallel to the atom's spin.", "The anisotropy field 2|K|/M would be 0.138 T, but no field, magnetic hardness or energy product is given as a value, since K's sign isn't settled.", "The dipolar part is summed over the spin density of the run without spin–orbit coupling. It leaves out each atom's field on itself, taking an atom to be all the points that lie nearest to it. With touching spheres as the atoms, it would be −0.0039 meV per magnetic atom, in place of −0.0038.", "In its projected form, r²SCAN sees the spin density only along the direction that is being tested, so a tilt of the spins away from that direction has no exchange field.", "The finest k-mesh has 512 points, with a smearing of 0.05 eV. The directions are compared by their free energies at that smearing. The PAW data and the cutoff, of 528 eV, are the defaults of the DFT code.", "The remaining notes are on the crystal's structure and ground state.", "The magnetic order is undecided, since the lowest states are too close to rank with confidence."]}, "run_times": {"this_property": ["r²SCAN single point (9 atoms, 4×4×4 k-mesh, spin-polarised): 17 s on 4 vCPUs (Intel Xeon).", "NumPy and SciPy, dipolar sum over the spin density: 8 s on 4 vCPUs (Intel Xeon).", "r²SCAN single point with force-theorem magnetic anisotropy, continued from the converged state (9 atoms, 4×4×4 k-mesh, 8×8×8 k-mesh for the non-self-consistent bands, spin-polarised): 94 s on 4 vCPUs (Intel Xeon).", "Together these used 7.9 vCPU-minutes."]}}